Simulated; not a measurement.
{"formula": "Y8CTe3S3", "space_group": "R-3m", "property": "electric field gradients and quadrupole couplings", "method": {"name": "r²SCAN+rVV10", "program": "dft", "known_error": "In our tests on 74 crystals, 83 quadrupole couplings of various elements lay typically 10% from the measured ones, and within 25% four times in five, though small ones can be far off."}, "notes": ["The gradients are for atoms at rest. Vzz is the tensor's principal value of largest size. A coupling is the size of eQVzz/h, for the isotope's tabulated quadrupole moment Q (Stone, IAEA, INDC(NDS)-0833, 2021). A site's number counts its element's sites in the structure's order.", "Spin–orbit coupling is left out, which can move the gradients at and beside Te. In our tests it moved some heavy elements' by next to nothing, and Bi's in Bi₂Se₃ by over half."], "caution": "Some of these results are doubtful; see the notes after them.", "values": {"sites": {"Y1": {"Vzz_1e21_V_per_m2": 1.21, "asymmetry": 0.0}, "Y2": {"Vzz_1e21_V_per_m2": -2.48, "asymmetry": 0.18}, "C": {"Vzz_1e21_V_per_m2": -0.05, "asymmetry": 0.0}, "Te": {"Vzz_1e21_V_per_m2": 7.32, "asymmetry": 0.38}, "S": {"Vzz_1e21_V_per_m2": 0.7, "asymmetry": 0.67, "Vzz_axis": "at right angles to c", "isotope": "33S", "quadrupole_coupling_size_MHz": 1.18, "highest_NQR_line_MHz": 0.634}}}, "structure": {"cell": {"a": 7.952, "c": 20.891}, "sites": [["Y", "6c", 0, 0, 0.2662], ["Y", "18h", 0.1533, 0.8467, 0.0654], ["C", "3a", 0, 0, 0], ["Te", "9d", 0.5, 0, 0.5], ["S", "9e", 0.5, 0, 0]], "relaxed_in": "r²SCAN+rVV10", "starting_structure": "a calculated one from the Alexandria database"}, "ground_state": {"method": "r²SCAN+rVV10", "program": "dft", "energy_above_hull_meV_per_atom": 77, "magnetic_order": "none"}, "notes_on_the_results": {"notes": ["By Löwdin's projections, S's p orbital along the axis of Vzz holds 1.54 electrons, and the two across it 1.57 each on average. These counts move charge from anions to cations, so they compare only between sites with like neighbours, and to about 0.03 electron. In our tests an imbalance of under 0.2 electron followed the gradient poorly.", "At Y1, Y2, C and Te, a coarser mesh of k-points may change the gradient by up to a quarter, or by 0.04 × 10²¹ V/m² where it is small."]}, "run_times": {"this_property": ["r²SCAN+rVV10 single point with electric field gradients, 2 runs (15 atoms): 11 s (320 k-points) and 22 s (8×8×8 k-mesh) on 16 vCPUs.", "r²SCAN+rVV10 single point (15 atoms, 320 k-points): 10 s on 16 vCPUs (AMD EPYC).", "Together these used 11 vCPU-minutes."]}}